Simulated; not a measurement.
{"formula": "C10H8Ag3ClN2O4S2", "space_group": "C2/c", "property": "Bader charges", "method": {"name": "r²SCAN+rVV10, with Bader's analysis of the density", "program": "our DFT code", "known_error": "In our tests on over 100 crystals, our DFT code's and VASP's mean charges of an element differed by 0.01 e in the median, and by about 0.3 e at most, in perchlorates, where our DFT code's match a calculation with all the electrons."}, "notes": ["Sites are numbered by element in the order of the structure's list, and are given only where an element's atoms differ by 0.05 e or more.", "A Bader charge is not an oxidation state: in a salt it's usually smaller, and in an alloy it also counts how the atoms share the space.", "Our own script averages the atoms' charges, and gives any maximum of the density on a bond between two like atoms of a non-metal or metalloid to those atoms.", "The remaining notes are on the crystal's structure and ground state.", "r²SCAN+rVV10 puts Cu's and Ag's filled d levels too high, so such a compound's gap is typically 0.6 to 1.1 eV too narrow, and can close."], "values": {"mean_charges_e": {"Ag": 0.5, "C": 0.18, "O": -1.05, "N": -1.29, "H": 0.09, "S": -0.22, "Cl": 3.26}, "charges_of_unlike_sites_e": {"C1": -0.01, "C2": 0.52, "C3": 0.41, "C4": -0.03, "C5": 0.01}, "mean_basin_volumes_Å3": {"Ag": 21.6, "C": 10.3, "O": 16.0, "N": 12.8, "H": 6.1, "S": 20.6, "Cl": 5.5}}, "structure": {"cell": {"a": 9.81, "b": 23.28, "c": 6.771, "beta": 113.69}, "sites": [["Ag", "4e", 0, 0.0551, 0.25], ["Ag", "8f", 0.123, 0.4674, 0.1436], ["C", "8f", -0.0044, 0.2835, 0.5178], ["C", "8f", 0.0748, 0.3361, 0.0404], ["C", "8f", 0.1497, 0.3843, 0.5637], ["C", "8f", 0.1504, 0.2825, 0.6103], ["C", "8f", 0.2291, 0.3332, 0.6348], ["O", "8f", 0.0557, 0.1481, 0.6236], ["O", "8f", 0.1197, 0.0761, 0.8944], ["N", "8f", 0.0002, 0.3855, 0.4829], ["H", "8f", 0.0675, 0.2443, 1.0006], ["H", "8f", 0.1503, 0.166, 0.2958], ["H", "8f", 0.1951, 0.3401, 0.1078], ["H", "8f", 0.2082, 0.2421, 0.6621], ["S", "8f", 0.2383, 0.4493, 0.5556], ["Cl", "4e", 0, 0.8879, 0.25]], "relaxed_in": "r²SCAN+rVV10", "starting_structure": "a measured one from the Crystallography Open Database"}, "ground_state": {"method": "r²SCAN+rVV10", "program": "our DFT code", "energy_above_hull_meV_per_atom": 508, "magnetic_order": "none"}, "notes_on_the_results": {"notes": ["The remaining notes are on the crystal's structure and ground state.", "Its volume ends 7% smaller and its cell's c ends 6% shorter than in the measured structure from which it began. The calculation leaves out thermal and zero-point expansion."]}, "run_times": {"this_property": ["Our DFT code, r²SCAN+rVV10 single point with Bader charges (60 atoms, 63 k-points): 40 s on 16 vCPUs (AMD EPYC)."]}}